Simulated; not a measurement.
{"formula": "Ac4PdO7", "space_group": "C2/m", "property": "lattice thermal conductivity", "of": {"temperature_K": 300}, "method": {"name": "harmonic phonons by finite displacements in r²SCAN", "program": "Our DFT code for the forces and phonopy 4.13 for the interpolation, with our own scripts for the force constants and sums", "known_error": "In our tests of r²SCAN, 11 of 136 crystals with a measured structure had an imaginary mode, and in 7 crystals whose lowest mode was at 20i to 73i cm⁻¹, VASP's lay within 9 cm⁻¹ of it."}, "notes": ["Wavevectors q are in the reciprocal axes of the conventional cell.", "The vibrations are calculated without spin–orbit coupling, which can shift them with such heavy atoms."], "caution": "The crystal's structure or ground state is in some doubt; see the notes after the results.", "values": {"conductivity_W_per_m_K": null}, "structure": {"cell": {"a": 13.926, "b": 4.163, "c": 9.623, "beta": 132.91}, "sites": [["Pd", "2a", 0, 0, 0], ["Ac", "4i", 0.2539, 0, 0.8454], ["Ac", "4i", 0.4173, 0, 0.6183], ["O", "2b", 0, 0.5, 0], ["O", "4i", 0.0855, 0, 0.8924], ["O", "4i", 0.2049, 0, 0.556], ["O", "4i", 0.3683, 0, 0.3036]], "relaxed_in": "r²SCAN", "starting_structure": "a calculated one from the Alexandria database"}, "ground_state": {"method": "r²SCAN", "program": "our DFT code", "energy_above_hull_meV_per_atom": 0, "magnetic_order": "none"}, "notes_on_the_results": {"notes": ["No conductivity was calculated, since the Boltzmann equation needs every phonon to be real.", "There are imaginary modes at 6 of the 6 wavevectors that were calculated. The lowest calculated mode is 126i cm⁻¹ at q = (1/2, 1/2, 1/2). It has 95% of its kinetic energy on O, and moves the atoms mostly along c. O moves furthest. So the crystal would distort at 0 K, unless zero-point motion prevents it. Heat can make such a structure stable, which harmonic phonons can't show.", "The remaining notes are on the crystal's structure and ground state.", "In our tests on compounds of Rh, Ir, Pd, Pt or Au with oxygen or a halogen, so narrow a gap in r²SCAN was typically 45 to 65% narrower than HSE06's, which may itself be too wide."]}, "run_times": {"this_property": ["Our DFT code, r²SCAN single point, 110 runs: from 37 s (12 atoms, 320 k-points) to 10 min (24 atoms, 160 k-points) on 16 vCPUs, summing to 4.9 h.", "Our DFT code, r²SCAN DFPT permittivity and Born charges with their ground state (12 atoms, 120 k-points, 480-point k-mesh for the field's response in a reduced basis): 8.4 min on 16 vCPUs (Intel Xeon).", "phonopy, phonon spectrum and thermal properties from given force constants (12 atoms): 13 s on 4 vCPUs (Intel Xeon).", "phonopy, phonon density of states from given force constants (12 atoms): 7 s on 4 vCPUs (Intel Xeon).", "Together these used 80 vCPU-hours."]}}